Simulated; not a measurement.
{"formula": "La4InTe2Se", "space_group": "P2/m", "property": "optical response and colour of a metal", "method": {"name": "r²SCAN+rVV10", "program": "dft", "known_error": "In our tests on 21 metals, its reflectance near 633 nm missed the measured one by 4 percentage points in the median, but by 19 to 28 in copper, TiN and AuAl₂, and in an earlier test by 38 in VN."}, "notes": ["The spectrum is that of independent particles, without local fields or spin–orbit coupling. The free electrons' damping isn't calculated, but taken as 0.1 eV. The transitions between bands are smeared by 0.1 eV, and their lifetimes, which would smooth peaks and dips, are left out.", "A reflectance is a flat surface's at normal incidence, and the colour is that of its mirror reflection in daylight. They and ε are means over polarisations. The film is free-standing and has that mean ε, and the sunlight is AM1.5G. The sphere is far smaller than the wavelength, and a value for a range is a mean over photon energy. The dip is the lowest clear local minimum from 390 to 750 nm, and its place is only rough.", "r²SCAN+rVV10 misplaces the f levels of La, so the transitions from or to them are unreliable.", "The lowest plasmon is taken as the first energy at which ε₁ rises through zero with an ε₂ under 2, or under 5 if that zero is sharp. The strongest peak of energy loss can lie far higher. Over 8 eV ε₁ often grazes zero, so the plasmon can be many eV wide, and another zero could have counted. Its energy hasn't been tested against measurement."], "structure": {"cell": {"a": 7.839, "b": 4.467, "c": 7.932, "beta": 108.86}, "sites": [["La", "2m", 0.258, 0, 0.766], ["La", "2n", 0.2511, 0.5, 0.2411], ["In", "1a", 0, 0, 0], ["Te", "1f", 0, 0.5, 0.5], ["Te", "1g", 0.5, 0, 0.5], ["Se", "1e", 0.5, 0.5, 0]], "relaxed_in": "r²SCAN+rVV10", "starting_structure": "a calculated one from the Alexandria database"}, "values": {"unscreened_plasma_energy_of_free_electrons_eV": 2.77, "least_unscreened_plasma_energy_over_polarisations_eV": 2.56, "polarisation_of_plasmon_and_onset": "in the direction in which the crystal conducts best", "lowest_plasmon_eV": 10.82, "interband_onset_eV": null, "reflectance_percent": {"450 nm": 23, "550 nm": 32, "633 nm": 36, "650 nm": 37}, "permittivity_at_633_nm": {"ε1": 0.59, "ε2": 7.7}, "dip_in_reflectance": {"wavelength_nm": 420, "reflectance_percent": 21}, "interband_ε2": {"0.5 eV": 24, "0.75 eV": 24, "1 eV": 19, "1.25 eV": 14, "1.5 eV": 11, "2 eV": 7.4, "3 eV": 4.1, "5 eV": 7.5}, "colour_CIELAB": {"L*": 63, "a*": 1, "b*": 13, "C*": 13}, "sunlight_absorbed_by_an_opaque_piece_percent": 59, "daylight_through_a_10_nm_film_percent": 53, "width_of_hyperbolic_range_eV": 0.0, "absorption_of_a_small_sphere_in_water_um2_per_um3": {"400 to 700 nm": 22, "700 to 1350 nm": 11}, "mean_interband_ε2_from_800_to_2500_nm": 18}, "ground_state": {"method": "r²SCAN+rVV10", "program": "dft", "energy_above_hull_meV_per_atom": 41, "magnetic_order": "none"}, "notes_on_the_results": {"notes": ["The free electrons' plasma energy is 2.77 eV (3.0 at 35° from c, 2.7 along b and 2.6 at 53° from a). The plasmon is given for light polarised in the direction in which the crystal conducts best. That polarisation's ε₁ first rises through zero at 0.59 eV, but with an ε₂ of 20 that is too damped to count as a plasmon. The lowest zero that is sharp, or has little loss, is the plasmon at 10.82 eV.", "Up to 8 eV, the mean ε₂ of the transitions between bands has a local peak of 8.5 at 4.3 eV. For light polarised in the direction in which the crystal conducts best, the ε₂ of the transitions between bands is already over 1 at 0.3 eV, the lowest energy that is looked at, so no onset is given. A clear window, in which it stays under 1 just above the plasmon, is looked for only where the plasmon lies under 5 eV.", "At 633 nm, depending on the polarisation, the reflectance runs from 32 to 39%, a contrast of 7 points.", "Between 0.5 and 5 eV, a small sphere of it in water absorbs with its most prominent peak at 2.40 eV, where its cross-section for each volume is 25 μm² per μm³ and ε is 1.5 + 5.2i for the polarisation that absorbs most. By 5 eV that cross-section has risen further, to 51. The sphere's plasmon needs ε₁ near −3.5 and a small ε₂.", "From 0.91 eV to 1.97 eV, ε₁ is negative for one polarisation and positive for another, and that is the widest of several such stretches. But to count as hyperbolic it has to be larger in size than ε₂ in both, and no such range is 0.05 eV wide. Within that stretch it comes nearest at 1.08 eV, where ε is −5.2 + 19i along b and 2.7 + 17i at 28° from c."]}, "run_times": {"this_property": ["r²SCAN+rVV10 single point with independent-particle optics (8 atoms, 240 k-points, 120-point k-mesh for the optics, 173 bands, k·p interpolation between the k-points): 56 s on 16 vCPUs (AMD EPYC)."]}}